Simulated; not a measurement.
{"formula": "Tl2NbCl6", "space_group": "I4/mmm", "property": "electric field gradients and quadrupole couplings", "method": {"name": "r²SCAN+rVV10", "program": "dft", "known_error": "In our tests on 74 crystals, none a known magnet or with a U, 83 quadrupole couplings lay typically 10% from the measured ones, but small ones can be far off, and in four salts with nearly degenerate d orbitals Fe's Mössbauer splittings were mostly 1.6 to 3 times too large."}, "notes": ["The gradients are for atoms at rest. Vzz is the tensor's principal value of largest size. A coupling is the size of eQVzz/h, for the isotope's tabulated quadrupole moment Q (Stone, IAEA, INDC(NDS)-0833, 2021). A site's number counts its element's sites in the structure's order.", "Spin–orbit coupling is left out, which can move the gradients at and beside Tl. In our tests it moved some heavy elements' by next to nothing, and Bi's in Bi₂Se₃ by over half.", "We haven't compared a gradient at Tl with measurement, so the known error doesn't cover it.", "The gradients are those of the magnetic state, whose order, uneven filling of the orbitals or slight distortion can give a site a gradient or an asymmetry that the structure's symmetry forbids. Where it makes a site's atoms differ, the largest is given. An NQR line leaves out the hyperfine field of that order, which would split it.", "The remaining notes are on the crystal's structure and ground state.", "Without a U, the gap in r²SCAN+rVV10 of a compound with moments on an open d shell can be several times too narrow.", "r²SCAN+rVV10 can choose the wrong magnetic order, or give one to a crystal that really has none."], "structure": {"cell": {"a": 7.169, "c": 9.247}, "sites": [["Tl", "4d", 0, 0.5, 0.25], ["Nb", "2a", 0, 0, 0], ["Cl", "4e", 0, 0, 0.256], ["Cl", "8h", 0.2407, 0.2407, 0]], "relaxed_in": "r²SCAN+rVV10", "starting_structure": "a calculated one, made by putting other elements into a structure from the Materials Project or the Crystallography Open Database and relaxing it with the learned potential PET-OMat"}, "values": {"sites": {"Tl": {"Vzz_1e21_V_per_m2": -2.79, "asymmetry": 0.0}, "Nb": {"Vzz_1e21_V_per_m2": 10.2, "asymmetry": 0.0, "isotope": "93Nb", "quadrupole_coupling_size_MHz": 79.2, "highest_NQR_line_MHz": 13.2}, "Cl1": {"Vzz_1e21_V_per_m2": 4.15, "asymmetry": 0.0, "Vzz_axis": "along c (towards a neighbouring Nb)", "isotope": "35Cl", "quadrupole_coupling_size_MHz": 8.19, "highest_NQR_line_MHz": 4.1}, "Cl2": {"Vzz_1e21_V_per_m2": 5.8, "asymmetry": 0.52, "Vzz_axis": "at right angles to c (towards a neighbouring Nb)", "isotope": "35Cl", "quadrupole_coupling_size_MHz": 11.5, "highest_NQR_line_MHz": 5.98}}}, "ground_state": {"method": "r²SCAN+rVV10", "program": "dft", "energy_above_hull_meV_per_atom": 0, "magnetic_order": "antiferromagnetic"}, "notes_on_the_results": {"notes": ["By Löwdin's projections, Cl1's p orbital along the axis of Vzz holds 1.73 electrons, and the two across it 1.80 each on average; Cl2's p orbital along the axis of Vzz holds 1.73 electrons, and the two across it 1.83 each on average. These counts move charge from anions to cations, so they compare only between sites with like neighbours, and to about 0.03 electron. In our tests an imbalance of under 0.2 electron followed the gradient poorly.", "The remaining notes are on the crystal's structure and ground state.", "The crystal's relaxation began in space group Fm-3m with 9 atoms in the primitive cell, and didn't keep that symmetry."]}, "run_times": {"this_property": ["r²SCAN+rVV10 single point with electric field gradients (18 atoms, 128 k-points, spin-polarised): 24 s on 16 vCPUs (Intel Xeon).", "r²SCAN+rVV10 single point (18 atoms, 128 k-points, spin-polarised): 15 s on 16 vCPUs (AMD EPYC).", "Together these used 10 vCPU-minutes."]}}